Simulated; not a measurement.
{"formula": "C9H17CoN6", "space_group": "P-1", "property": "refractive index and optical absorption", "method": {"name": "r²SCAN+rVV10 by independent particles, moved to HSE06's gap, without excitons, local fields, phonons or spin–orbit coupling", "program": "dft"}, "notes": ["The onsets rest on HSE06's gap, which is too narrow in such crystals, and leave out excitons, which lower a real edge and so take back much of that error, or reverse it. In our two tests, that gap lay 0.3 and 0.4 eV above the measured edge of absorption.", "Coordinates of k are in the reciprocal axes of the conventional cell.", "The remaining notes are on the crystal's structure and ground state.", "In a crystal of molecules, the gap in r²SCAN+rVV10 was typically 35 to 45% narrower than by G₀W₀ in our tests."], "caution": "Some of these results are doubtful; see the notes after them.", "structure": {"cell": {"a": 6.505, "b": 7.057, "c": 13.989, "alpha": 77.82, "beta": 79.26, "gamma": 67.89}, "sites": [["Co", "2i", 0.236, 0.4507, 0.2178], ["C", "2i", 0.018, 0.5858, 0.7032], ["C", "2i", 0.0102, 0.7755, 0.0747], ["C", "2i", 0.0646, 0.141, 0.8292], ["C", "2i", 0.0524, 0.8097, 0.3321], ["C", "2i", 0.2396, 0.7027, 0.3963], ["C", "2i", 0.2932, 0.4712, 0.4221], ["C", "2i", 0.3204, 0.1866, 0.1871], ["C", "2i", 0.4724, 0.1364, 0.3734], ["C", "2i", 0.5023, 0.5241, 0.8579], ["N", "2i", 0.0833, 0.5478, 0.0992], ["N", "2i", 0.1201, 0.7519, 0.2327], ["N", "2i", 0.1717, 0.6113, 0.6521], ["N", "2i", 0.3357, 0.5133, 0.9017], ["N", "2i", 0.3648, 0.0271, 0.1621], ["N", "2i", 0.4016, 0.3603, 0.3371], ["H", "2i", 0.0027, 0.9783, 0.325], ["H", "2i", 0.0536, 0.4965, 0.8906], ["H", "2i", 0.0934, 0.2336, 0.6356], ["H", "2i", 0.1053, -0.0269, 0.8396], ["H", "2i", 0.1249, 0.1658, 0.9721], ["H", "2i", 0.1537, 0.8148, 0.0349], ["H", "2i", 0.1422, 0.4349, 0.4513], ["H", "2i", 0.2118, 0.1769, 0.7919], ["H", "2i", 0.1881, 0.4861, 0.0405], ["H", "2i", 0.1904, 0.7656, 0.4656], ["H", "2i", 0.2447, 0.811, 0.2015], ["H", "2i", 0.3248, 0.0937, 0.4004], ["H", "2i", 0.3904, 0.735, 0.3603], ["H", "2i", 0.407, 0.4082, 0.4789], ["H", "2i", 0.4244, 0.9007, 0.5672], ["H", "2i", 0.4319, 0.9492, 0.686], ["H", "2i", 0.4526, 0.6093, 0.6845]], "relaxed_in": "r²SCAN+rVV10", "starting_structure": "a measured one from the Crystallography Open Database"}, "values": {"refractive_index_at_long_wavelengths": 1.64, "electronic_permittivity": 2.69, "refractive_index_at_589_nm": 1.66, "refractive_index_at_589_nm_by_polarisation": {"at 37° from c": 1.61, "at 20° from b": 1.66, "at 35° from a": 1.71}, "birefringence_at_long_wavelengths": 0.093, "birefringence_at_589_nm": 0.096, "abbe_number": 52, "onset_of_direct_absorption_at_1_per_μm_eV": 5.84, "onset_above_band_gap_eV": 0.11, "onset_of_direct_absorption_at_10_per_μm_eV": 6.81, "direct_absorption_at_589_nm_per_μm": 0, "efficiency_of_an_ideal_solar_cell_0.5_μm_thick_by_direct_absorption_percent": 0.0}, "ground_state": {"method": "r²SCAN+rVV10", "program": "dft", "energy_above_hull_meV_per_atom": 147, "magnetic_order": "none"}, "notes_on_the_results": {"notes": ["The shift to HSE06's gap, of 2.18 eV, is probably set by d or f levels. It would then be false for the other transitions, and this spectrum far from the real one.", "Every transition is moved up by 2.18 eV, which makes the least direct gap 5.80 eV, as in HSE06. The band gap in HSE06 is 5.73 eV, and without phonons nothing is absorbed between the two.", "The transition across r²SCAN+rVV10's least direct gap, at the zone-boundary point k = (0.5, 0, 0.5), is forbidden or nearly so: its Kane energy 2|p|²/m is under 0.01 eV. The first transition at that point whose mean Kane energy is 1 eV or more lies 1.96 eV higher.", "Some polarisation reaches 1 per μm at 5.82 eV, and at 5.91 eV all of them do, a spread of 0.09 eV. The first polarisation lies at 29° from c and the last at 48° from b, 64° apart.", "Up to 13 eV, the mean ε₂, smoothed by 0.1 eV, has 5 peaks, of which the lowest in energy and the most prominent are 0.21 at 6.0 eV, 1.8 at 7.0 eV, 2.6 at 7.8 eV and 2.9 at 10.5 eV.", "If this gap lies between the filled and the empty d levels of Co, HSE06 may overstate it, since in pyrite it sets such levels over 1 eV farther apart than GW does (Zhang and Jiang, 2021, Front. Chem. 9, 747972). The onsets would then be too high, and the index too low.", "The remaining notes are on the crystal's structure and ground state.", "Its volume ends 6% smaller than in the measured structure from which it began. The calculation leaves out thermal and zero-point expansion."], "on_the_method": {"known_error": "In our test on pyrite, in which so large a shift was set by d levels, this method put the edge of absorption over 1 eV too high."}}, "run_times": {"this_property": ["HSE06 single point with band energies (66 atoms, 12 k-points, bands at 7 k-points): 68 s on 16 vCPUs (Intel Xeon).", "r²SCAN+rVV10 single point with independent-particle optics (66 atoms, 32 k-points, 16-point k-mesh for the optics, 258 bands, k·p interpolation between the k-points): 30 s on 16 vCPUs (AMD EPYC).", "r²SCAN+rVV10 single point with independent-particle optics (66 atoms, 32 k-points, 1 k-point for the optics, 106 empty bands): 58 s on 16 vCPUs (Intel Xeon).", "Together these used 42 vCPU-minutes."]}}